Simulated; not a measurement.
{"formula": "NiWO4", "space_group": "P2/c", "property": "the paramagnet's gap, local moment and mass enhancement, from its frontier d bands alone", "method": {"name": "DMFT on the frontier bands, starting from the crystal as relaxed in r²SCAN+U (U = 2.4 eV on Ni and 3 eV on W)", "program": "w2dynamics 1.1.5; Quantum ESPRESSO 7.5; our DFT code; TRIQS 4.0.2", "settings": {"bands": "r2scan", "kelvin": 600}, "run_in": "r²SCAN+DMFT on the frontier bands at 600 K", "by_quantity": ["band gap: r²SCAN+DMFT on the frontier bands at 600 K, paramagnetic"], "in_general": "Dynamical mean-field theory, by quantum Monte Carlo without magnetic order, on only the r²SCAN d bands at the Fermi level, which must stand apart. U and J come from the constrained RPA, raised by 15% (PBEsol's by 30%) where only some d orbitals count. Only density–density terms are kept. Correlations between atoms, spin–orbit coupling and other bands, which may narrow a gap, are left out. Quantum ESPRESSO gives the bands, our DFT code U and J, w2dynamics the impurity's solution, and TRIQS the lattice sums. Our own scripts choose the bands, run the loop, fit the self-energy, and derive gaps, masses and γ.", "caveats": ["Whether and by how much the calculated U and J are raised was chosen here to suit measured gaps and heat capacities, perhaps including this crystal's."]}, "caution": "Some of these results are doubtful; see the notes after them.", "structure": {"cell": {"a": 4.611, "b": 5.674, "c": 4.918, "beta": 89.97}, "sites": [["Ni", "2e", 0, 0.1581, 0.25], ["W", "2f", 0.5, 0.6799, 0.25], ["O", "4g", 0.2421, 0.1227, 0.5967], ["O", "4g", 0.2809, 0.392, 0.068]], "relaxed_in": "r²SCAN+U (U = 2.4 eV on Ni and 3 eV on W)", "starting_structure": "a measured one from the Crystallography Open Database"}, "values": {"paramagnet's_state_by_DMFT_on_the_frontier_bands_(insulator_semimetal_bad_metal_damped_metal_or_Fermi_liquid)": "insulator", "paramagnet's_gap_by_DMFT_on_the_frontier_bands_in_eV": 3.0, "gap_clear_of_the_other_bands_in_DMFT_on_the_frontier_bands": false, "mass_enhancement_by_DMFT_on_the_frontier_bands": null, "electronic_heat_capacity_coefficient_γ_by_DMFT_on_the_frontier_bands_per_formula_unit_in_mJ/(mol_K²)": null, "paramagnet's_lasting_local_moment_along_one_axis_by_DMFT_on_the_frontier_bands_in_μB": 2.0, "instantaneous_local_moment_along_one_axis_by_DMFT_on_the_frontier_bands_in_μB": 1.99}, "notes_on_the_results": {"notes": ["DMFT of the paramagnet at 600 K, by w2dynamics and TRIQS on Ni's eg bands alone, which in Quantum ESPRESSO's r²SCAN (with PBEsol's pseudopotentials) without spin are 1.08 eV wide and hold 2 electrons in two orbitals on each Ni. The constrained RPA, by our DFT code, gives 2.7 and 0.47 eV, which are raised by 15% to U = 3.1 and J = 0.54 eV, since it screens too much. That raise was chosen to suit known oxides, and near a Mott transition it decides whether there is a gap.", "The paramagnet is an insulator, with a gap of 3.0 eV, where the bands have none. That counts these bands alone. In r²SCAN the nearest others lie 0.9 eV below the Fermi level and 2.1 eV above it, so some may fall within the gap and narrow it.", "The number of electrons on each Ni fluctuates by ±0.10. Electrons in each orbital, lowest level first: 1.00; 1.00. The bands have 1.02 and 0.98.", "Its moment is 1.99 μB at any instant, as a root mean square along one axis, and 1.99 μB of that lasts rather than being screened. The states peak at roughly −1.7 and +1.9 eV from the middle of the gap."], "on_the_method": {"caveats": ["The paramagnet is an insulator, with a gap of 3.0 eV, where the bands have none. That counts these bands alone."]}}, "run_times": {"this_calculation": ["Quantum ESPRESSO, r²SCAN ground state and orbital-projected bands (12 atoms): 7.0 min on 16 vCPUs (AMD EPYC)."]}}